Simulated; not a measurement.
{"formula": "Ca2YIn3", "space_group": "P4/mmm", "property": "electric field gradients and quadrupole couplings", "method": {"name": "r²SCAN", "program": "dft", "known_error": "In our tests on 74 crystals, 83 quadrupole couplings of various elements lay typically 10% from the measured ones, and within 25% four times in five, though small ones can be far off."}, "notes": ["The gradients are for atoms at rest. Vzz is the tensor's principal value of largest size. A coupling is the size of eQVzz/h, for the isotope's tabulated quadrupole moment Q (Stone, IAEA, INDC(NDS)-0833, 2021). A site's number counts its element's sites in the structure's order.", "Spin–orbit coupling is left out, which can move the gradients at and beside In. In our tests it moved some heavy elements' by next to nothing, and Bi's in Bi₂Se₃ by over half."], "caution": "Some of these results are doubtful; see the notes after them.", "structure": {"cell": {"a": 3.806, "c": 11.444}, "sites": [["Ca", "2g", 0, 0, 0.3315], ["Y", "1a", 0, 0, 0], ["In", "1d", 0.5, 0.5, 0.5], ["In", "2h", 0.5, 0.5, 0.1596]], "relaxed_in": "r²SCAN", "starting_structure": "a calculated one from the Alexandria database"}, "values": {"sites": {"Ca": {"Vzz_1e21_V_per_m2": -0.28, "asymmetry": 0.0, "isotope": "43Ca", "quadrupole_coupling_size_MHz": 0.274, "highest_NQR_line_MHz": 0.059}, "Y": {"Vzz_1e21_V_per_m2": 3.3, "asymmetry": 0.0}, "In1": {"Vzz_1e21_V_per_m2": -1.88, "asymmetry": 0.0, "Vzz_axis": "along c", "isotope": "115In", "quadrupole_coupling_size_MHz": 35.2, "highest_NQR_line_MHz": 5.86}, "In2": {"Vzz_1e21_V_per_m2": 1.61, "asymmetry": 0.0, "Vzz_axis": "along c", "isotope": "115In", "quadrupole_coupling_size_MHz": 30.1, "highest_NQR_line_MHz": 5.02}}}, "ground_state": {"method": "r²SCAN", "program": "dft", "energy_above_hull_meV_per_atom": 7, "magnetic_order": "none"}, "notes_on_the_results": {"notes": ["At In1, a coarser mesh of k-points changes the gradient by 10%.", "By Löwdin's projections, In1's p orbital along the axis of Vzz holds 0.83 electrons, and the two across it 0.78 each on average; In2's p orbital along the axis of Vzz holds 0.77 electrons, and the two across it 0.79 each on average. These counts move charge from anions to cations, so they compare only between sites with like neighbours, and to about 0.03 electron. In our tests an imbalance of under 0.2 electron followed the gradient poorly.", "At Ca and Y, a coarser mesh of k-points may change the gradient by up to a quarter, or by 0.04 × 10²¹ V/m² where it is small."]}, "run_times": {"this_property": ["r²SCAN single point with electric field gradients (6 atoms, 2,250 k-points): 9 s on 16 vCPUs (AMD EPYC).", "r²SCAN single point with electric field gradients (6 atoms, 1,152 k-points): 18 s on 4 vCPUs (AMD EPYC).", "r²SCAN single point (6 atoms, 486 k-points): 15 s on 4 vCPUs (AMD EPYC).", "Together these used 4.6 vCPU-minutes."]}}